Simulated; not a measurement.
{"formula": "V6Mn5Ru", "space_group": "Immm", "property": "Mössbauer parameters", "of": {"nucleus": "99Ru"}, "method": {"name": "r²SCAN", "program": "dft", "known_error": "In our tests its isomer shifts missed 11 measured ones by 0.06 mm/s on average, of a range of 1.9."}, "notes": ["The parameters are for atoms at rest. Velocities are for the γ ray of 89.4 keV. The coupling is eQVzz, for the excited level's tabulated quadrupole moment Q of +231 mb (Stone, IAEA, INDC(NDS)-0833, 2021).", "The hyperfine field rests on the calculated magnetic order, leaves out its orbital and dipolar parts, which can be as large, and isn't given as a value. In our tests on two oxides, with parallel spins, it was 0.9 and 2.9 times the measured one.", "The isomer shift is against Ru metal, from the density at the nucleus by a straight line that is fitted to the measured shifts of 11 sites. Four of those are complex ions, which we calculated in salts of our own choice. We haven't compared this nucleus's calculated couplings with measured ones.", "The gradients are those of the magnetic state, whose order, uneven filling of the orbitals or slight distortion can give a site a gradient or an asymmetry that the structure's symmetry forbids.", "Where the asymmetry is near 1, the signs and Vzz's axis say little.", "The remaining notes are on the crystal's structure and ground state.", "r²SCAN can give a metal moments that are too large, or that the real one lacks, and can choose the wrong order.", "r²SCAN's large moments on V made several metals' volumes over 5% too large in our tests."], "caution": "The crystal's structure or ground state is in some doubt; see the notes after the results.", "values": {"sites": {"Ru": {"isomer_shift_mm_per_s": 0.21, "quadrupole_coupling_mm_per_s": 0.03, "Vzz_1e21_V_per_m2": 0.35, "asymmetry": 0.84, "Vzz_axis": "along c", "contact_hyperfine_field_T": null}}}, "structure": {"cell": {"a": 4.232, "b": 5.979, "c": 12.696}, "sites": [["V", "4g", 0, 0.249, 0], ["V", "8l", 0, 0.2503, 0.3334], ["Mn", "2b", 0, 0.5, 0.5], ["Mn", "4i", 0, 0, 0.1668], ["Mn", "4j", 0.5, 0, 0.3324], ["Ru", "2c", 0.5, 0.5, 0]], "relaxed_in": "r²SCAN", "starting_structure": "a calculated one from the Alexandria database"}, "ground_state": {"method": "r²SCAN", "program": "dft", "energy_above_hull_meV_per_atom": 2, "magnetic_order": "ferrimagnetic"}, "notes_on_the_results": {"notes": ["At Ru the calculation gives a contact hyperfine field of −8.4 T, counted as positive along the crystal's net spin moment.", "By Löwdin's projections, Ru's d orbitals hold 7.40 electrons, and dxy + dx²−y² − (dxz + dyz)/2 − dz² is 0.00, with z along the axis of Vzz. These counts move charge from anions to cations, so they compare only between sites with like neighbours, and to about 0.03 electron. A positive imbalance makes Vzz more positive, but uneven p orbitals, which aren't counted, often outweigh it.", "The remaining notes are on the crystal's structure and ground state.", "The ground state leaves out spin–orbit coupling, which is strong on Ru, and can change or remove the moments, and with them the order and any gap."]}, "run_times": {"this_property": ["r²SCAN single point with electric field gradients, 2 runs (12 atoms, spin-polarised): 41 s (540 k-points) and 73 s (1,125 k-points) on 16 vCPUs (AMD EPYC).", "r²SCAN single point (12 atoms, 540 k-points, spin-polarised): 43 s on 16 vCPUs (AMD EPYC).", "Together these used 42 vCPU-minutes."]}}